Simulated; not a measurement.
{"formula": "PdAuGa4", "space_group": "P4/mmm", "property": "Mössbauer parameters", "of": {"nucleus": "197Au"}, "method": {"name": "r²SCAN", "program": "dft", "known_error": "Those of linear gold(I) were 11 to 38% too small, and those of square-planar gold(III) up to 1.9 mm/s off, most of all where the measured one is near zero."}, "notes": ["Spin–orbit coupling is left out, which can move the gradients at and beside Au. In our tests it moved some heavy elements' by next to nothing, and Bi's in Bi₂Se₃ by over half.", "The line was fitted to shifts from −1.47 to +2.45 mm/s, so one outside that range may be further off."], "structure": {"cell": {"a": 4.228, "c": 6.055}, "sites": [["Pd", "1a", 0, 0, 0], ["Au", "1d", 0.5, 0.5, 0.5], ["Ga", "4i", 0, 0.5, 0.2383]], "relaxed_in": "r²SCAN", "starting_structure": "a calculated one from the Alexandria database"}, "values": {"sites": {"Au": {"isomer_shift_mm_per_s": null, "quadrupole_splitting_mm_per_s": -0.31, "Vzz_1e21_V_per_m2": -2.95, "asymmetry": 0, "Vzz_axis": "along c"}}}, "ground_state": {"method": "r²SCAN", "program": "dft", "energy_above_hull_meV_per_atom": 3, "magnetic_order": "none"}, "notes_on_the_results": {"notes": ["The parameters are for atoms at rest. Velocities are for the γ ray of 77.3 keV. The splitting has the sign of eQVzz, for the ground level's tabulated quadrupole moment Q of +547 mb (Stone, IAEA, INDC(NDS)-0833, 2021).", "At Au the isomer shift comes out as +4.68 mm/s.", "At Au, a coarser mesh of k-points changes the quadrupole splitting by 0.02 mm/s.", "By Löwdin's projections in the DFT code, Au's d orbitals hold 9.50 electrons, and dxy + dx²−y² − (dxz + dyz)/2 − dz² is +0.01, with z along the axis of Vzz. These counts move charge from anions to cations, so they compare only between sites with like neighbours, and to about 0.03 electron. A positive imbalance makes Vzz more positive, but uneven p orbitals, which aren't counted, often outweigh it.", "The isomer shift is against a source in Pt, from the density at the nucleus by a straight line that is fitted to the measured shifts of 12 sites. It misses those by nearly a fifth of their range, so the shift isn't given as a value."]}, "run_times": {"this_property": ["r²SCAN single point with electric field gradients (6 atoms, 3,528 k-points): 42 s on 4 vCPUs (Intel Xeon).", "r²SCAN single point with electric field gradients on a coarser k-mesh as a check (6 atoms, 1,694 k-points): 36 s on 4 vCPUs (Intel Xeon).", "r²SCAN single point (6 atoms, 810 k-points): 15 s on 4 vCPUs (AMD EPYC).", "Together these used 6.2 vCPU-minutes."]}}